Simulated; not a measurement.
{"subject": "A step of wet etching: the Ge–O bond of Ge(OH)₃–OSiH₃, attacked in water by H₃PO₄, with 4 further water molecules", "context": "The cluster is a free molecule that stands for one site of SiGe's oxide, with no lattice to hold it. The etchant is met in hot phosphoric acid. Clusters and etchants are crossed systematically, so this needn't be a workable etch, and one step's rate isn't a film's etch rate.", "cluster_smiles": "[OH][Ge:1]([OH])([OH])[O:2][SiH3]", "etchant_smiles": "[OH:3]P(O)(O)=O", "numbered_atoms": "1 is the centre, 2 leaves it, and 3 or an atom like it attacks. Protons on N, O, S and halogens are free to move, so the names are of the starting forms.", "total_charge": 0, "method": {"search": "A learned potential (OrbMol-v2), with a correction for the solvent that we fitted to DFT, searched at random for the complexes, intermediates and saddles, with protons passing directly or by way of the other molecules. It kept only paths on which the named etchant breaks the named bond, though a water may bind the centre too, and which leave the cluster's other bonds whole. So an attack by another of the molecules, on another bond or on a capping group may be faster. Most of that search ran on a quicker network that we taught to copy the potential, which then refined the lowest. All structures are closed shells, so no path by way of radicals, or of the solid's own electrons and holes, was searched.", "structures_and_vibrations": "B3LYP-D4 in PySCF, in a C-PCM continuum of water with SMD's radii (but at least 2 Å for metals), then converged the lowest candidates, followed each saddle downhill to both its ends by relaxations in short steps, and gave the vibrations, by differences of its forces. Its basis is def2-SVP on H to F, and def2-TZVP on heavier atoms without the main groups' f functions, with diffuse functions on N, chalcogens and halogens. Every structure, vibration and energy here is from DFT or beyond. ", "energies": "Final energies are single points by PySCF, in the def2-TZVPD basis with density fitting, in SMD's continuum of water at 25 °C, with SMD18's radii for Br and I and at least 2 Å for each metal. Elements past Kr have def2's scalar-relativistic core potentials, and there is no other relativity, no spin–orbit coupling and no counterpoise correction. The second continuum is C-PCM, with 1.2 times the van der Waals radii (1.32 Å for H, and at least 2.4 Å for metals) and no surface tensions. The values in a vacuum are on the same structures. There most ions with two or more negative charges don't bind their last electrons, which only the basis holds in. CCSD(T) is a composite estimate of its basis limit in a vacuum, with ωB97M-V's solvation energy added: Hartree–Fock in quadruple zeta, MP2's correlation extrapolated from triple and quadruple zeta (both by PySCF), and Psi4's DLPNO-CCSD(T) less its local MP2 in triple zeta, with its normal cut-offs, but for a tight one on pairs and looser ones on triples. The bases are jun-cc-pV(n+d)Z for H, B to F and Al to Cl, cc-pwCVnZ for the d block, and aug-cc-pwCVnZ less its highest diffuse shell for the heavier p block, with core potentials from Cu on. The d block's outer cores and the heavier p block's d shells are correlated, and other cores are frozen. On 14 small reactions of ours, the local approximation was 0.014 eV (0.6% of their mean size) from canonical CCSD(T) on average, and at most 0.04 eV (3%), and bound every complex a little too weakly.", "charges_and_bond_orders": "Charges, Wiberg's bond orders (both in intrinsic atomic orbitals) and frontier levels are ωB97M-V's in SMD. Atoms are numbered by their lines in that point's own structure, and angles are in degrees.", "free_energies": "A free energy adds to each method's energy the zero-point and thermal terms of a rigid rotor and harmonic oscillator, with Grimme's free-rotor entropy for soft modes, at 1 mol/L. Each state is the lowest arrangement that was found for it, with no symmetry number or entropy of conformers, so values are for one bond. Changes of conformer and of hydrogen bonds, the moves of protons away from an intermediate's centre or within the reactants' and products' complexes, and a metal's uptake of water are all taken to be fast.", "barriers_and_rates": "The barrier is the largest rise in free energy along the path, from the separate reactants, their complex, or any intermediate that is reached before that rise's top. B3LYP-D4, with estimated thermal terms, judges which minima off the path are so reached. But where such a minimum seemed deep enough to raise the barrier, and its way in lay within about 30 kJ/mol of that top, ωB97M-V at 25 °C settles it for all methods. Every method's barrier is along the path that is lowest by ωB97M-V, which needn't be its own lowest. Rates are Eyring's, with no tunnelling or recrossing. The continuum is that of pure water at 25 °C at every temperature, which is a rough stand-in for a hot or concentrated bath, and its own entropy is counted in the energy. Bringing molecules together costs a gas's entropy here, so a barrier from the separate reactants probably grows too fast with temperature, by roughly 15 kJ/mol in 100 K, and these rates give no reliable activation energy."}, "known_errors": "These calculations missed their check against measurements, in every method. On 31 measured rates of molecules in water, ωB97M-V's barriers are 13 kJ/mol (17%) off on average, which is over a hundredfold in rate. It orders 49 of 53 clearly different pairs of molecules' rates rightly, but its differences are about as far off as the measured ones are large. Against 19 etch rates of Si, Ge and their compounds, each taken as one site's barrier, it's 27 kJ/mol (30%) off, and orders only 16 of 21 clear pairs rightly, so it doesn't predict selectivities. Its 22 activation energies are 30 kJ/mol (51%) too low on average. No molecule tested an oxidation, fluoride's attack on Si, or any bond of Si or Ge but Si–O, and nothing tested HfO₂, ZrO₂, a low-k film or any III–V compound but AlN. In our own tests, three new searches in place of the one, with an earlier and less thorough way of following them up, moved 102 barriers by 4 kJ/mol (6%) on average, 13 of them by over 10, and by at most 26. Converging and vibrating the structures again in a triple-zeta basis on every atom moved 21 smaller cases' barriers by 1.2 kJ/mol (1.4%) on average, and by at most 4. The forces leave out the grid's response. Adding it, on a finer grid, moved 34 structures' free energies by 0.3 kJ/mol on average (0.4% of a typical barrier), and by at most 3.", "separate_reactants": {"about": "The zero of every level is the cluster alone at 1 mol/L, and the etchant together with its waters at 1 mol/L, each in the continuum.", "cluster": {"centre": "Ge2", "centre's_charge": 1.8, "centre's_neighbours": [{"atoms": "Ge2–O5", "group": "O(Si), which leaves", "length_ang": 1.762, "bond_order": 0.74, "charge": -0.98, "hydrogen_bonds_accepted": 0}, {"atoms": "Ge2–O1", "group": "OH", "length_ang": 1.772, "bond_order": 0.78, "charge": -0.86, "hydrogen_bonds_accepted": 0, "angle_from_the_leaving_atom": 102}, {"atoms": "Ge2–O3", "group": "OH", "length_ang": 1.771, "bond_order": 0.78, "charge": -0.87, "hydrogen_bonds_accepted": 0, "angle_from_the_leaving_atom": 113}, {"atoms": "Ge2–O4", "group": "OH", "length_ang": 1.771, "bond_order": 0.78, "charge": -0.87, "hydrogen_bonds_accepted": 0, "angle_from_the_leaving_atom": 112}], "highest_filled_eV": -11.138, "lowest_empty_eV": 0.47, "imaginary_modes_counted_as_real_per_cm": ["2i"]}, "etchant_with_its_waters": {"molecules": "H₃PO₄ + 4 H₂O", "highest_filled_eV": -11.133}}, "mechanism": "associative: the centre takes a new group, and the bond breaks afterwards", "lowest_path_found": [{"point": "the reactants' complex", "molecules": "GeSiH₆O₄ + H₂PO₄⁻ + H₃O⁺ + 3 H₂O", "free_energy_at_25_C_kJ_per_mol": {"PBE0-D3(BJ)": 16.9, "r²SCAN-D4": 16.1, "LC-ωPBE-D3(BJ)": 25.4, "ωB97M-V in C-PCM": 33.3}, "energy_without_thermal_terms_by_ωB97M-V_kJ_per_mol": -44.5, "centre": "Ge2", "centre's_charge": 1.78, "centre's_neighbours": [{"atoms": "Ge2–O5", "group": "O(Si), which leaves", "length_ang": 1.794, "bond_order": 0.68, "charge": -0.96, "hydrogen_bonds_accepted": 1}, {"atoms": "Ge2–O1", "group": "OH", "length_ang": 1.767, "bond_order": 0.8, "charge": -0.86, "hydrogen_bonds_accepted": 0, "angle_from_the_leaving_atom": 112}, {"atoms": "Ge2–O3", "group": "OH", "length_ang": 1.755, "bond_order": 0.82, "charge": -0.88, "hydrogen_bonds_accepted": 0, "angle_from_the_leaving_atom": 108}, {"atoms": "Ge2–O4", "group": "OH", "length_ang": 1.77, "bond_order": 0.77, "charge": -0.86, "hydrogen_bonds_accepted": 1, "angle_from_the_leaving_atom": 107}]}, {"point": "saddle 1", "what": "Between the two ends of its descents, Ge2–O7 forms.", "unstable_mode_per_cm": "61i", "that_mode_mostly_changes": ["Ge2–O7"], "free_energy_at_25_C_kJ_per_mol": {"ωB97M-V": 41.7, "PBE0-D3(BJ)": 35.0, "r²SCAN-D4": 30.2, "LC-ωPBE-D3(BJ)": 42.5, "ωB97M-V in C-PCM": 41.9}, "energy_without_thermal_terms_by_ωB97M-V_kJ_per_mol": -37.4, "centre": "Ge2", "centre's_charge": 1.76, "centre's_neighbours": [{"atoms": "Ge2–O5", "group": "O(Si), which leaves", "length_ang": 1.782, "bond_order": 0.71, "charge": -0.99, "hydrogen_bonds_accepted": 0}, {"atoms": "Ge2–O1", "group": "OH", "length_ang": 1.795, "bond_order": 0.71, "charge": -0.83, "hydrogen_bonds_accepted": 1, "angle_from_the_leaving_atom": 102}, {"atoms": "Ge2–O3", "group": "OH", "length_ang": 1.772, "bond_order": 0.79, "charge": -0.87, "hydrogen_bonds_accepted": 0, "angle_from_the_leaving_atom": 101}, {"atoms": "Ge2–O4", "group": "OH", "length_ang": 1.775, "bond_order": 0.77, "charge": -0.84, "hydrogen_bonds_accepted": 1, "angle_from_the_leaving_atom": 102}, {"atoms": "Ge2–O7", "group": "O(P)", "length_ang": 2.603, "bond_order": 0.13, "charge": -1.06, "hydrogen_bonds_accepted": 0, "angle_from_the_leaving_atom": 172}]}, {"point": "intermediate 1", "what": "an adduct", "molecules": "GeSiH₈PO₈⁻ + H₃O⁺ + 3 H₂O", "free_energy_at_25_C_kJ_per_mol": {"ωB97M-V": 24.4, "PBE0-D3(BJ)": 19.6, "r²SCAN-D4": 11.1, "LC-ωPBE-D3(BJ)": 25.6, "ωB97M-V in C-PCM": 20.6}, "energy_without_thermal_terms_by_ωB97M-V_kJ_per_mol": -53.0, "centre": "Ge2", "centre's_charge": 1.73, "centre's_neighbours": [{"atoms": "Ge2–O5", "group": "O(Si), which leaves", "length_ang": 1.844, "bond_order": 0.6, "charge": -1.01, "hydrogen_bonds_accepted": 0}, {"atoms": "Ge2–O1", "group": "OH", "length_ang": 1.813, "bond_order": 0.68, "charge": -0.83, "hydrogen_bonds_accepted": 1, "angle_from_the_leaving_atom": 92}, {"atoms": "Ge2–O3", "group": "OH", "length_ang": 1.795, "bond_order": 0.74, "charge": -0.87, "hydrogen_bonds_accepted": 0, "angle_from_the_leaving_atom": 93}, {"atoms": "Ge2–O4", "group": "OH", "length_ang": 1.802, "bond_order": 0.71, "charge": -0.85, "hydrogen_bonds_accepted": 1, "angle_from_the_leaving_atom": 92}, {"atoms": "Ge2–O7", "group": "O(P)", "length_ang": 2.023, "bond_order": 0.41, "charge": -0.98, "hydrogen_bonds_accepted": 0, "angle_from_the_leaving_atom": 176}]}, {"point": "saddle 2", "what": "Between the two ends of its descents, H22 moves from O7 to O5.", "unstable_mode_per_cm": "393i", "that_mode_mostly_changes": ["O7–H22", "O5–H22"], "free_energy_at_25_C_kJ_per_mol": {"ωB97M-V": 43.4, "PBE0-D3(BJ)": 35.1, "r²SCAN-D4": 25.6, "LC-ωPBE-D3(BJ)": 40.1, "ωB97M-V in C-PCM": 44.6}, "energy_without_thermal_terms_by_ωB97M-V_kJ_per_mol": -28.2, "centre": "Ge2", "centre's_charge": 1.75, "centre's_neighbours": [{"atoms": "Ge2–O5", "group": "OH(Si), which leaves", "length_ang": 2.044, "bond_order": 0.39, "charge": -0.88, "hydrogen_bonds_accepted": 0}, {"atoms": "Ge2–O1", "group": "OH", "length_ang": 1.785, "bond_order": 0.77, "charge": -0.86, "hydrogen_bonds_accepted": 0, "angle_from_the_leaving_atom": 89}, {"atoms": "Ge2–O3", "group": "OH", "length_ang": 1.801, "bond_order": 0.71, "charge": -0.83, "hydrogen_bonds_accepted": 1, "angle_from_the_leaving_atom": 84}, {"atoms": "Ge2–O4", "group": "OH", "length_ang": 1.856, "bond_order": 0.61, "charge": -0.84, "hydrogen_bonds_accepted": 1, "angle_from_the_leaving_atom": 177}, {"atoms": "Ge2–O11", "group": "O(P)", "length_ang": 1.806, "bond_order": 0.64, "charge": -0.95, "hydrogen_bonds_accepted": 0, "angle_from_the_leaving_atom": 88}], "other_changing_bonds": [{"atoms": "O5–H22", "length_ang": 1.142, "bond_order": 0.48}, {"atoms": "O7–H22", "length_ang": 1.284, "bond_order": 0.35}]}, {"point": "intermediate 2", "what": "an adduct", "molecules": "GeSiH₉PO₈ + 4 H₂O", "free_energy_at_25_C_kJ_per_mol": {"ωB97M-V": 42.8, "PBE0-D3(BJ)": 45.6, "r²SCAN-D4": 36.7, "LC-ωPBE-D3(BJ)": 46.3, "ωB97M-V in C-PCM": 42.9}, "energy_without_thermal_terms_by_ωB97M-V_kJ_per_mol": -31.9, "centre": "Ge2", "centre's_charge": 1.74, "centre's_neighbours": [{"atoms": "Ge2–O5", "group": "OH(Si), which leaves", "length_ang": 2.193, "bond_order": 0.27, "charge": -0.84, "hydrogen_bonds_accepted": 0}, {"atoms": "Ge2–O1", "group": "OH", "length_ang": 1.781, "bond_order": 0.78, "charge": -0.85, "hydrogen_bonds_accepted": 0, "angle_from_the_leaving_atom": 83}, {"atoms": "Ge2–O3", "group": "OH", "length_ang": 1.818, "bond_order": 0.69, "charge": -0.86, "hydrogen_bonds_accepted": 1, "angle_from_the_leaving_atom": 177}, {"atoms": "Ge2–O4", "group": "OH", "length_ang": 1.776, "bond_order": 0.77, "charge": -0.85, "hydrogen_bonds_accepted": 0, "angle_from_the_leaving_atom": 82}, {"atoms": "Ge2–O10", "group": "O(P)", "length_ang": 1.83, "bond_order": 0.6, "charge": -0.94, "hydrogen_bonds_accepted": 0, "angle_from_the_leaving_atom": 82}]}, {"point": "saddle 3", "what": "Between the two ends of its descents, Ge2–O5 breaks.", "unstable_mode_per_cm": "98i", "that_mode_mostly_changes": ["Ge2–O5"], "free_energy_at_25_C_kJ_per_mol": {"ωB97M-V": 49.3, "PBE0-D3(BJ)": 44.2, "r²SCAN-D4": 38.9, "LC-ωPBE-D3(BJ)": 49.2, "ωB97M-V in C-PCM": 52.2}, "energy_without_thermal_terms_by_ωB97M-V_kJ_per_mol": -25.4, "centre": "Ge2", "centre's_charge": 1.77, "centre's_neighbours": [{"atoms": "Ge2–O5", "group": "OH(Si), which leaves", "length_ang": 2.454, "bond_order": 0.17, "charge": -0.89, "hydrogen_bonds_accepted": 0}, {"atoms": "Ge2–O1", "group": "OH", "length_ang": 1.78, "bond_order": 0.77, "charge": -0.82, "hydrogen_bonds_accepted": 1, "angle_from_the_leaving_atom": 77}, {"atoms": "Ge2–O3", "group": "OH", "length_ang": 1.784, "bond_order": 0.75, "charge": -0.82, "hydrogen_bonds_accepted": 1, "angle_from_the_leaving_atom": 77}, {"atoms": "Ge2–O4", "group": "OH", "length_ang": 1.8, "bond_order": 0.71, "charge": -0.84, "hydrogen_bonds_accepted": 1, "angle_from_the_leaving_atom": 177}, {"atoms": "Ge2–O11", "group": "O(P)", "length_ang": 1.772, "bond_order": 0.7, "charge": -0.94, "hydrogen_bonds_accepted": 0, "angle_from_the_leaving_atom": 85}]}, {"point": "the products' complex", "molecules": "GeH₅PO₇ + SiH₄O + 4 H₂O", "free_energy_at_25_C_kJ_per_mol": {"ωB97M-V": 22.0, "PBE0-D3(BJ)": 12.4, "r²SCAN-D4": 12.9, "LC-ωPBE-D3(BJ)": 19.4, "ωB97M-V in C-PCM": 23.3}, "energy_without_thermal_terms_by_ωB97M-V_kJ_per_mol": -47.1, "centre": "Ge2", "centre's_charge": 1.8, "centre's_neighbours": [{"atoms": "Ge2–O5", "group": "OH(Si), which leaves", "length_ang": 3.73, "bond_order": 0, "charge": -0.89, "hydrogen_bonds_accepted": 1}, {"atoms": "Ge2–O1", "group": "OH", "length_ang": 1.753, "bond_order": 0.83, "charge": -0.88, "hydrogen_bonds_accepted": 0}, {"atoms": "Ge2–O3", "group": "OH", "length_ang": 1.762, "bond_order": 0.8, "charge": -0.85, "hydrogen_bonds_accepted": 1}, {"atoms": "Ge2–O4", "group": "OH", "length_ang": 1.764, "bond_order": 0.8, "charge": -0.86, "hydrogen_bonds_accepted": 0}, {"atoms": "Ge2–O10", "group": "O(P)", "length_ang": 1.81, "bond_order": 0.63, "charge": -0.94, "hydrogen_bonds_accepted": 0}]}], "barrier": {"at_25_C_kJ_per_mol": {"ωB97M-V": 49.3, "PBE0-D3(BJ)": 45.6, "r²SCAN-D4": 38.9, "LC-ωPBE-D3(BJ)": 49.2, "ωB97M-V in C-PCM": 52.2}, "range_over_the_methods_kJ_per_mol": 13.3, "that_range_as_percent_of_ωB97M-V's_barrier": 27, "by_ωB97M-V_it_runs": "from the separate reactants to saddle 3", "its_parts_by_ωB97M-V_kJ_per_mol": {"energy_in_a_vacuum": -48.3, "the_continuum": 22.8, "zero_point_energy": 10.7, "thermal_enthalpy": -4.8, "minus_T_times_entropy": 68.8}, "the_same_rise_by_the_structures'_B3LYP-D4_kJ_per_mol": 33.1}, "rates": [{"celsius": 25, "barrier_by_ωB97M-V_kJ_per_mol": 49.3, "log10_of_the_rate_per_second_with_1_mol_per_L_of_etchant": {"ωB97M-V": 4.2, "PBE0-D3(BJ)": 4.8, "r²SCAN-D4": 6.0, "LC-ωPBE-D3(BJ)": 4.2, "ωB97M-V in C-PCM": 3.7}, "log10_of_the_dilute_rate_constant_from_the_separate_reactants_by_ωB97M-V_L_per_mol_s": 4.2}, {"celsius": 80, "barrier_by_ωB97M-V_kJ_per_mol": 62.0, "log10_of_the_rate_per_second_with_1_mol_per_L_of_etchant": {"ωB97M-V": 3.7, "PBE0-D3(BJ)": 4.4, "r²SCAN-D4": 5.2, "LC-ωPBE-D3(BJ)": 3.7, "ωB97M-V in C-PCM": 3.3}}, {"celsius": 160, "barrier_by_ωB97M-V_kJ_per_mol": 80.6, "log10_of_the_rate_per_second_with_1_mol_per_L_of_etchant": {"ωB97M-V": 3.2, "PBE0-D3(BJ)": 3.9, "r²SCAN-D4": 4.5, "LC-ωPBE-D3(BJ)": 3.2, "ωB97M-V in C-PCM": 2.9}}], "another_path": {"mechanism": "associative: the centre takes a new group, and the bond breaks afterwards", "points": ["the reactants' complex", "saddle 1", "intermediate 1", {"point": "saddle 4", "what": "Between the two ends of its descents, Ge2–O5 breaks and H22 moves from O7 to O5.", "unstable_mode_per_cm": "70i", "that_mode_mostly_changes": ["Ge2–O5"], "free_energy_at_25_C_kJ_per_mol": {"ωB97M-V": 60.6, "PBE0-D3(BJ)": 54.5, "r²SCAN-D4": 49.4, "LC-ωPBE-D3(BJ)": 60.7, "ωB97M-V in C-PCM": 71.5}, "energy_without_thermal_terms_by_ωB97M-V_kJ_per_mol": -18.2, "centre": "Ge2", "centre's_charge": 1.78, "centre's_neighbours": [{"atoms": "Ge2–O5", "group": "OH(Si), which leaves", "length_ang": 2.538, "bond_order": 0.14, "charge": -0.9, "hydrogen_bonds_accepted": 0}, {"atoms": "Ge2–O1", "group": "OH", "length_ang": 1.778, "bond_order": 0.77, "charge": -0.82, "hydrogen_bonds_accepted": 1, "angle_from_the_leaving_atom": 75}, {"atoms": "Ge2–O3", "group": "OH", "length_ang": 1.78, "bond_order": 0.76, "charge": -0.81, "hydrogen_bonds_accepted": 1, "angle_from_the_leaving_atom": 78}, {"atoms": "Ge2–O4", "group": "OH", "length_ang": 1.804, "bond_order": 0.7, "charge": -0.82, "hydrogen_bonds_accepted": 1, "angle_from_the_leaving_atom": 176}, {"atoms": "Ge2–O11", "group": "O(P)", "length_ang": 1.768, "bond_order": 0.72, "charge": -0.94, "hydrogen_bonds_accepted": 0, "angle_from_the_leaving_atom": 84}], "other_changing_bonds": [{"atoms": "O7–H22", "length_ang": 1.547, "bond_order": 0.17}]}, "the products' complex"], "barrier_at_25_C_kJ_per_mol": {"ωB97M-V": 60.6, "PBE0-D3(BJ)": 54.5, "r²SCAN-D4": 49.4, "LC-ωPBE-D3(BJ)": 60.7, "ωB97M-V in C-PCM": 71.5}}, "other_minima": [{"point": "intermediate 3", "what": "an adduct", "molecules": "GeSiH₉PO₈ + 4 H₂O", "free_energy_at_25_C_kJ_per_mol": {"ωB97M-V": 22.3, "PBE0-D3(BJ)": 23.4, "r²SCAN-D4": 14.1, "LC-ωPBE-D3(BJ)": 26.5, "ωB97M-V in C-PCM": 26.8}, "energy_without_thermal_terms_by_ωB97M-V_kJ_per_mol": -58.6, "centre": "Ge2", "centre's_charge": 1.75, "centre's_neighbours": [{"atoms": "Ge2–O5", "group": "O(Si), which leaves", "length_ang": 1.84, "bond_order": 0.6, "charge": -0.98, "hydrogen_bonds_accepted": 1}, {"atoms": "Ge2–O1", "group": "OH", "length_ang": 1.793, "bond_order": 0.74, "charge": -0.83, "hydrogen_bonds_accepted": 1, "angle_from_the_leaving_atom": 92}, {"atoms": "Ge2–O3", "group": "OH₂", "length_ang": 2.06, "bond_order": 0.39, "charge": -0.71, "hydrogen_bonds_accepted": 0, "angle_from_the_leaving_atom": 178}, {"atoms": "Ge2–O4", "group": "OH", "length_ang": 1.782, "bond_order": 0.77, "charge": -0.85, "hydrogen_bonds_accepted": 0, "angle_from_the_leaving_atom": 93}, {"atoms": "Ge2–O10", "group": "O(P)", "length_ang": 1.816, "bond_order": 0.61, "charge": -0.94, "hydrogen_bonds_accepted": 0, "angle_from_the_leaving_atom": 91}]}], "net_reaction": {"about": "That bond's reaction with the neutral reagent, between separate molecules in the continuum with no explicit water, each at 1 mol/L but for water, which is pure. Against eight measured equilibria, ωB97M-V's net reactions are 28 kJ/mol (109%) too favourable for the four in which HF replaces a borate's OH, and 6 (47%) off on average for the rest.", "smiles": "O=P(O)(O)O + [OH][Ge]([OH])([OH])[O][SiH3] >> O=P(O)(O)[O][Ge]([OH])([OH])[OH] + O[SiH3]", "free_energy_at_25_C_kJ_per_mol": {"ωB97M-V": 6.5, "PBE0-D3(BJ)": 6.0, "r²SCAN-D4": 6.7, "LC-ωPBE-D3(BJ)": 7.1, "CCSD(T)": 7.7, "ωB97M-V in C-PCM": 9.4}, "energy_without_thermal_terms_by_ωB97M-V_kJ_per_mol": -1.8}, "other_saddles_or_held_points": {"about": "These are the structures' own B3LYP-D4 energies, with no thermal terms, above the reactants' complex. None is on the paths above.", "list": [{"between": ["intermediate 3", "an adduct"], "is_a_saddle": true, "energy_kJ_per_mol": 29.6, "changing_bonds_ang": ["O–H 1.14", "O–H 1.57", "O–H 1.29"]}, {"between": ["the reactants' complex", "intermediate 3"], "is_a_saddle": true, "energy_kJ_per_mol": 29.7, "changing_bonds_ang": ["Ge–O 2.11", "O–H 1.24", "O–H 1.18"]}, {"between": ["intermediate 2", "an adduct"], "is_a_saddle": true, "energy_kJ_per_mol": 40.5, "changing_bonds_ang": ["O–H 1.28", "O–H 1.50", "O–H 1.04", "O–H 1.15"]}, {"between": ["the products' complex", "intermediate 3"], "is_a_saddle": true, "energy_kJ_per_mol": 54.9, "changing_bonds_ang": ["Ge–O 2.77", "O–H 1.08", "O–H 1.39"]}]}, "starts_in_the_search": 9950, "series": ["Ge–OSiH₃, with OH or F on the centre, in which what changes is the number of F groups on the centre", "Ge(OH)₃–OSiH₃ with each etchant"], "structures_ang": {"the separate cluster": ["O 1.865 -1.162 -1.121", "Ge 0.266 -0.451 -0.840", "O -0.191 0.815 -1.991", "O -1.086 -1.580 -1.021", "O 0.420 0.152 0.808", "Si -0.483 0.978 1.921", "H 1.944 -1.561 -2.004", "H 0.478 1.516 -2.065", "H -0.996 -2.368 -0.460", "H -0.630 2.396 1.510", "H 0.240 0.899 3.210", "H -1.827 0.366 2.054"], "the reactants' complex": ["O 0.556 -3.190 2.373", "Ge 0.390 -1.830 1.258", "O 1.823 -0.852 1.525", "O -1.144 -0.989 1.529", "O 0.414 -2.368 -0.454", "Si -0.316 -3.607 -1.297", "O 1.545 -0.482 -2.076", "P 1.234 1.014 -1.630", "O 1.709 1.215 -0.203", "O 2.134 1.855 -2.645", "O -0.192 1.392 -1.916", "O -1.251 3.470 -0.547", "O 0.375 2.775 1.312", "O -2.184 -0.008 -0.691", "O -0.935 1.322 2.955", "H -0.282 -3.662 2.513", "H 1.842 -0.078 0.899", "H -1.542 -0.639 0.672", "H 0.333 -4.896 -0.965", "H -1.756 -3.674 -0.952", "H -0.140 -3.296 -2.732", "H 1.155 -1.176 -1.484", "H 0.950 2.141 0.737", "H 3.093 1.762 -2.510", "H -0.901 2.773 -1.162", "H -1.047 4.319 -0.968", "H -0.311 3.150 0.648", "H -0.137 2.197 1.997", "H -2.482 -0.705 -1.295", "H -1.467 0.472 -1.178", "H -1.017 0.440 2.508", "H -0.448 1.153 3.777"], "saddle 1": ["O -0.569 1.817 -1.142", "Ge 1.112 1.603 -0.552", "O 2.386 1.840 -1.762", "O 1.305 0.287 0.624", "O 1.344 3.051 0.460", "Si 1.693 3.453 2.016", "O 0.897 -0.313 -2.299", "P 0.630 -1.748 -1.941", "O 1.430 -2.765 -2.880", "O 0.989 -2.121 -0.521", "O -0.886 -2.122 -2.262", "O -0.896 -3.332 0.919", "O -2.272 -1.232 1.302", "O -0.579 0.168 2.591", "O -2.345 -0.208 -1.089", "H -0.954 2.624 -0.758", "H 2.321 1.088 -2.380", "H 1.234 -0.631 0.237", "H 0.572 3.085 2.918", "H 1.897 4.921 2.063", "H 2.925 2.768 2.482", "H -1.522 -1.448 -1.891", "H 1.319 -2.610 -3.833", "H -0.135 -2.951 0.396", "H -1.748 -2.120 1.174", "H -0.511 -3.673 1.741", "H -2.360 -0.812 0.382", "H -1.643 -0.620 1.848", "H 0.142 0.266 1.917", "H -0.851 1.072 2.813", "H -1.728 0.573 -1.124", "H -3.195 0.090 -1.449"], "intermediate 1": ["O -0.666 1.705 -1.025", "Ge 0.981 1.291 -0.389", "O 2.457 1.888 -1.218", "O 1.122 0.075 0.934", "O 0.946 2.698 0.801", "Si 2.104 3.545 1.581", "O 0.941 -0.171 -1.787", "P 0.714 -1.681 -1.772", "O 1.675 -2.374 -2.830", "O 0.971 -2.323 -0.442", "O -0.729 -1.985 -2.338", "O -1.094 -3.415 0.878", "O -2.485 -1.307 1.174", "O -0.983 0.174 2.605", "O -2.406 -0.284 -1.215", "H -0.997 2.484 -0.550", "H 2.706 1.279 -1.931", "H 1.130 -0.850 0.594", "H 2.671 4.624 0.728", "H 3.226 2.673 2.022", "H 1.500 4.177 2.782", "H -1.440 -1.377 -1.969", "H 1.597 -2.041 -3.742", "H -0.286 -3.077 0.406", "H -1.942 -2.186 1.085", "H -0.776 -3.778 1.720", "H -2.521 -0.892 0.248", "H -1.923 -0.674 1.769", "H -0.164 0.200 2.040", "H -1.284 1.094 2.666", "H -1.819 0.526 -1.167", "H -3.226 -0.020 -1.661"], "saddle 2": ["O -2.379 -1.969 0.582", "Ge -1.225 -0.607 0.602", "O -1.588 1.002 1.324", "O -0.305 -1.261 2.075", "O -2.149 0.149 -1.057", "Si -3.504 1.128 -1.140", "O -0.281 0.343 -2.574", "P 0.893 -0.010 -1.657", "O 1.979 -0.860 -2.225", "O 1.549 1.335 -1.109", "O 0.282 -0.726 -0.387", "O 2.923 0.912 1.310", "O -0.154 2.953 -0.001", "O 2.220 -1.515 1.812", "O 2.872 -2.666 -0.394", "H -2.964 -1.935 -0.190", "H -1.336 1.012 2.262", "H -0.776 -1.973 2.537", "H -4.100 0.949 -2.485", "H -3.140 2.550 -0.947", "H -4.448 0.685 -0.092", "H -1.347 0.264 -1.862", "H 2.558 -2.055 -1.112", "H 0.879 2.003 -0.732", "H 2.541 1.107 0.426", "H 3.881 1.028 1.212", "H -0.728 2.324 0.500", "H -0.747 3.391 -0.631", "H 1.194 -1.469 1.917", "H 2.534 -0.553 1.647", "H 2.424 -3.510 -0.556", "H 2.439 -2.026 0.947"], "intermediate 2": ["O -0.652 1.780 -1.632", "Ge 0.558 0.499 -1.370", "O 0.007 -0.539 -2.758", "O 2.279 0.698 -1.761", "O 1.128 1.748 0.340", "Si 2.628 1.780 1.098", "O -2.048 -0.510 0.533", "P -0.853 -1.408 0.628", "O -1.069 -2.813 -0.016", "O 0.400 -0.761 -0.053", "O -0.437 -1.754 2.096", "O 0.135 -3.177 -2.231", "O -2.752 -0.590 -2.238", "O -0.179 0.256 3.701", "O -1.118 1.841 1.678", "H -0.532 2.538 -1.039", "H -0.981 -0.564 -2.750", "H 2.509 0.200 -2.563", "H 3.538 2.626 0.300", "H 2.411 2.367 2.440", "H 3.166 0.409 1.223", "H -1.630 1.119 1.236", "H -0.568 -3.000 -0.900", "H -0.322 -0.966 2.737", "H 1.043 -3.496 -2.106", "H 0.218 -2.224 -2.506", "H -3.151 -1.461 -2.385", "H -2.632 -0.533 -1.265", "H 0.752 0.454 3.889", "H -0.491 0.987 3.118", "H -1.664 2.641 1.639", "H 0.305 1.854 0.917"], "saddle 3": ["O -1.379 -1.565 0.842", "Ge -0.535 -0.008 1.022", "O -1.378 1.504 1.456", "O 0.511 -0.360 2.444", "O -2.006 0.365 -0.906", "Si -3.386 1.290 -0.972", "O -0.042 0.543 -2.499", "P 1.168 0.676 -1.610", "O 2.384 -0.126 -1.995", "O 1.617 2.194 -1.482", "O 0.791 0.262 -0.120", "O 0.405 -3.340 -0.443", "O -0.215 3.565 -0.144", "O 3.020 -1.248 1.826", "O 2.715 -2.179 -0.545", "H -2.040 -1.477 0.131", "H -1.197 1.734 2.384", "H 0.048 -0.830 3.156", "H -4.109 0.998 -2.235", "H -3.075 2.739 -0.927", "H -4.223 0.907 0.185", "H -1.319 0.435 -1.655", "H 2.607 -1.349 -1.161", "H 0.923 2.766 -1.027", "H -0.234 -2.784 0.059", "H 0.434 -4.189 0.025", "H -0.665 2.904 0.428", "H -0.918 3.922 -0.710", "H 2.119 -0.952 2.114", "H 3.294 -1.919 2.471", "H 1.810 -2.654 -0.518", "H 2.874 -1.826 0.407"], "the products' complex": ["O 0.425 1.703 -1.826", "Ge 0.792 0.002 -2.038", "O -0.384 -0.815 -3.064", "O 2.342 -0.334 -2.810", "O 0.686 2.535 0.697", "Si 2.091 2.395 1.570", "O -1.515 -0.833 0.476", "P -0.179 -1.506 0.520", "O -0.198 -3.010 0.103", "O 0.870 -0.785 -0.409", "O 0.463 -1.551 1.937", "O -0.391 -3.495 -2.410", "O -2.761 -0.447 -1.935", "O -0.317 0.156 3.678", "O -1.566 1.567 1.713", "H 0.550 2.017 -0.887", "H -1.319 -0.638 -2.743", "H 3.078 0.154 -2.404", "H 3.149 3.017 0.743", "H 1.970 3.105 2.868", "H 2.429 0.975 1.830", "H -1.689 0.727 1.201", "H -0.268 -3.217 -0.901", "H 0.172 -0.844 2.626", "H 0.394 -3.950 -2.753", "H -0.359 -2.586 -2.794", "H -3.078 0.468 -1.981", "H -2.398 -0.553 -1.023", "H 0.405 0.646 4.102", "H -0.814 0.816 3.138", "H -2.405 2.051 1.677", "H -0.175 2.230 1.101"], "saddle 4": ["O -1.243 -1.806 0.498", "Ge -0.620 -0.179 0.854", "O -1.768 1.129 1.229", "O 0.316 -0.471 2.367", "O -1.887 0.080 -1.331", "Si -3.403 0.717 -1.554", "O 0.217 0.903 -2.513", "P 1.246 1.095 -1.426", "O 2.653 0.667 -1.715", "O 1.295 2.617 -0.964", "O 0.776 0.295 -0.121", "O 0.904 -3.568 0.335", "O -1.013 3.506 -0.051", "O 2.371 -1.983 1.715", "O 3.920 -0.792 0.114", "H -1.729 -1.772 -0.346", "H -1.757 1.329 2.182", "H -0.209 -0.861 3.085", "H -3.890 0.390 -2.919", "H -3.403 2.192 -1.392", "H -4.286 0.092 -0.546", "H -1.120 0.400 -1.918", "H 4.526 -0.195 0.579", "H 0.407 2.988 -0.667", "H 0.065 -3.051 0.361", "H 0.706 -4.412 0.772", "H -1.365 2.707 0.404", "H -1.658 3.700 -0.749", "H 1.658 -1.354 2.053", "H 2.996 -1.458 1.061", "H 3.446 -0.226 -0.563", "H 1.850 -2.678 1.165"], "intermediate 3": ["O -0.202 1.842 -0.848", "Ge 0.942 0.495 -0.545", "O 0.285 -0.405 -2.278", "O 2.584 0.392 -1.229", "O 1.528 1.246 1.029", "Si 2.771 2.283 1.333", "O -2.177 -0.888 0.273", "P -0.938 -1.750 0.722", "O -1.004 -3.110 0.135", "O 0.363 -0.980 0.342", "O -0.929 -1.796 2.297", "O 0.650 -3.018 -2.105", "O -2.342 -0.286 -2.462", "O -0.230 0.631 3.023", "O -2.134 1.509 1.162", "H -1.504 1.849 0.488", "H 0.482 -1.394 -2.274", "H 2.574 0.092 -2.152", "H 4.071 1.569 1.398", "H 2.858 3.339 0.293", "H 2.505 2.912 2.650", "H -2.217 0.073 0.654", "H 0.276 -3.513 -2.850", "H -0.665 -0.909 2.706", "H 0.046 -3.193 -1.344", "H -0.710 -0.350 -2.424", "H -2.732 -0.980 -3.015", "H -2.481 -0.580 -1.537", "H 0.077 0.881 3.907", "H 0.496 0.863 2.388", "H -0.661 1.791 -1.701", "H -1.582 1.384 1.965"]}, "run_times": ["search by a learned potential (OrbMol-v2) plus a model of solvation (32 atoms): 881 s on 32 vCPUs (Intel Xeon).", "convergence of saddles, with the descents to their ends, by B3LYP-D4 in C-PCM water, in PySCF, 8 runs (32 atoms): 758 to 1,656 s each on 16 vCPUs (AMD EPYC, Intel Xeon).", "relaxation of the lowest candidates by B3LYP-D4 in C-PCM water, in PySCF, 9 runs (32 atoms): 76 to 1,168 s each on 16 vCPUs (AMD EPYC, Intel Xeon).", "vibrations by B3LYP-D4 in C-PCM water, in PySCF, 10 runs (32 atoms): 1,028 to 1,907 s each on 32 vCPUs (AMD EPYC, Intel Xeon).", "def2-TZVPD single points in PySCF, in four functionals in SMD water, and in ωB97M-V also in C-PCM and a vacuum, 13 runs (32 atoms): 995 to 1,650 s each on 8 vCPUs (AMD EPYC, Intel Xeon).", "search by a learned potential (OrbMol-v2) plus a model of solvation, 3 runs (12 to 20 atoms): 72 to 636 s each on 16 vCPUs (AMD EPYC, Intel Xeon).", "relaxation of the lowest candidates by B3LYP-D4 in C-PCM water, in PySCF, 3 runs (6 to 12 atoms): 17 to 307 s each on 4 vCPUs (AMD EPYC, Intel Xeon).", "vibrations by B3LYP-D4 in C-PCM water, in PySCF, 3 runs (6 to 12 atoms): 21 to 275 s each on 4 vCPUs (AMD EPYC).", "relaxation of the lowest candidates by B3LYP-D4 in C-PCM water, in PySCF, 2 runs (14 to 20 atoms): 182 to 247 s each on 8 vCPUs (AMD EPYC, Intel Xeon).", "vibrations by B3LYP-D4 in C-PCM water, in PySCF, 2 runs (14 to 20 atoms): 235 to 343 s each on 16 vCPUs (AMD EPYC, Intel Xeon).", "search by a learned potential (OrbMol-v2) plus a model of solvation, 2 runs (6 to 8 atoms): 18 to 161 s each on 4 vCPUs (AMD EPYC).", "def2-TZVPD single points in PySCF, in four functionals in SMD water, and in ωB97M-V also in C-PCM and a vacuum, 5 runs (6 to 20 atoms): 39 to 464 s each on 4 vCPUs (AMD EPYC, Intel Xeon)."]}